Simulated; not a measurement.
{"property": "core-level binding energies and their shifts (XPS)", "surface": "bare TiN(100)", "species": "AlHMe2 (hydridodimethylaluminium), adsorbed whole. Its Al is bonded to 1 N of the surface; 1 of its H is bonded to 1 Ti of the surface.", "structure_from": "r²SCAN+rVV10 in our DFT code relaxed it, after a search with a learned potential. It's the lowest structure found in which the adsorbate stays whole, and its reactions, which may lead lower, weren't searched for. In that functional it lies at -2.58 eV from the clean slab and the free adsorbate.", "series": ["Core levels after adsorption of compounds of Al on bare TiN(100), changing the ligands", "Core levels after adsorption of AlHMe2 on the metals, nitrides and oxides that meet in selective deposition, changing the surface"], "slab": "The slab was cut from the bulk crystal, with 4 atomic layers. The lowest 2 are held at the bulk's places. Here its cell has 52 Ti, 52 N, Al, 7 H and 2 C in all, on 1.16 nm², which makes 0.86 of the added species per nm².", "definition": "A binding energy is the energy that takes one electron out of that atom's core shell, with the other electrons relaxed and the nuclei held, as in the main line of an X-ray photoelectron spectrum (XPS). It counts from the Fermi level. For a shift from a gas, the clean face's work function is added. A shift is this line less the other, so that a positive one is a higher binding energy. Its initial-state part is the change in the depth of the shell's Kohn–Sham level without a hole, and its final-state part is the rest, which is negative where the hole is better screened. Satellites, multiplets and vibrations are left out.", "method": "Plane-wave PAW DFT in VASP 6.6.1, in r²SCAN, RPBE and PBEsol, all on that one structure, with a cutoff of 450 eV, real-space projectors, Gaussian smearing of 0.15 eV, a Γ-centred 3×3 mesh, and the Coulomb kernel cut off across the vacuum. The PAW files are Ti_sv, N_GW, Al_GW, H and C. Each energy is the difference of two self-consistent total energies, with and without the hole (ΔSCF). The hole is spherical and has no spin, and the rest of the core is frozen. The runs have no spin. The electron goes to the Fermi level. Our own classical correction, for a charge and its mirror image with the calculated dipole, takes out the repulsion of the hole's periodic images. Charges are Bader's, from critic2, and count the hole's own. They're only a rough guide to a shift, since a hole makes its atom's basin swell, and the border between two atoms of one element moves easily. So a species' gain of Bader electrons overstates what the hole draws from the slab, most of all where its atom is bonded to the surface. A bond here is a distance within about 0.4 Å of the sum of two covalent radii.", "scale": "The calculation gives only differences, so each functional is made to match one measured line of each element, which no shift depends on: Al 2p3/2 at 72.7 eV from the Fermi level in aluminium (as given by Preobrajenski et al., 2021); C 1s at 290.84 eV in CH4 gas (as given by Wang and Chong, 2025); N 1s at 405.52 eV in NH3 gas (as given by Jana and Herbert, 2023); Ti 2p3/2 at 453.8 eV from the Fermi level in titanium (as given by the X-Ray Data Booklet).", "known_errors": "Our lab check was on faces of metals, clean and with atoms or small molecules. r²SCAN missed 19 measured shifts of the substrate's own top atoms by 0.07 eV on average, or 20% of their mean size (RPBE by 0.06 eV and PBEsol by 0.06 eV), and by 0.1 at most, and had the right sign in 15 of the 15 of 0.2 eV or more. It missed 34 binding energies by 0.20 eV on average, or 0.05% (RPBE by 0.26 eV and PBEsol by 0.27 eV), and by 0.7 at most. In a change of those from one species or surface to another it missed by 0.29 eV, or 23% of the changes' mean size. That met our own marks. It had no case like this one, with such a species on this sort of substrate, so these values' errors may be larger. The scale of Al and Ti is set in a metallic crystal, and carries over to other materials less well. On such scales r²SCAN's binding energies of gases were off from measurements by -0.1 to +0.1 eV for Sn, -1.2 to -0.3 eV for Ti, -1.1 to -0.3 eV for Cr, +0.3 to +0.4 eV for Fe and +0.2 to +0.9 eV for Co (at most 0.3%), and no other element was tested. A distance between such a line and another element's has that error too, and shifts between like compounds should be surer. On the molecules by which we chose the PAW files, r²SCAN's shifts differed on average from those of all-electron PySCF, whose whole core relaxes, by 0.15 eV for Al (6%; 6 molecules; 0.09 eV in the final-state part alone), 0.05 eV for C (1%; 10 molecules; 0.03 eV in the final-state part alone), 0.04 eV for N (1%; 8 molecules; 0.02 eV in the final-state part alone) and 0.09 eV for Ti (3%; 3 molecules; 0.10 eV in the final-state part alone). In tests on Al, Cu or Ru, a line moved by 0.02 eV on average and 0.07 at most with the holes twice as far apart, at the same coverage (6 holes, in PBEsol); by 0.01 eV on average and 0.02 at most with a finer k-mesh (6 holes, in PBEsol); by 0.04 eV on average and 0.14 at most with a cutoff of 600 eV and exact projectors (6 holes, in r²SCAN). At the top of a tall species the holes' distance moved one by 0.11 eV. No thicker slab of a metal was tested. No shift of a surface species from a free molecule was checked against measurements, and such a one also has the error of the face's vacuum level. The lines are for this coverage, and include the field of the species in the other cells. In three PBEsol tests outside metals, a quarter of the coverage moved a line by 0.14 to 0.37 eV, or 14 to 27% of the species' change to the vacuum level. A line also depends on its structure: bonds 0.02 Å shorter moved one molecule's Hf 4f by 0.22 eV.", "substrate": {"about": "Its own lines are of a hole in a supercell of 128 atoms of the bulk crystal, at the slab's calculated lattice. The scales' crystals have lattices of their own, so even a pure metal's line can differ a little from the one that sets its scale.", "binding_energy_eV": {"Ti 2p3/2": {"r²SCAN": 454.73, "RPBE": 454.75, "PBEsol": 454.76}, "N 1s": {"r²SCAN": 397.22, "RPBE": 397.22, "PBEsol": 397.43}}, "clean_face's_work_function_eV": {"r²SCAN": 2.71, "RPBE": 2.63, "PBEsol": 2.91}, "work_function_with_the_species_in_r²SCAN_eV": 2.95}, "lines": [{"line": "Al 2p3/2", "atom": "Al1", "which_is": "Al in AlHMe2, bonded to H and 2 C, and to N of the surface", "atoms_like_it_with_itself": 1, "bond_lengths_ang": {"H": [1.68], "C": [1.98, 1.98], "surface N": [1.92]}, "height_over_the_clean_face's_outermost_heavy_atom_ang": 1.9, "binding_energy_eV": {"r²SCAN": 73.64, "RPBE": 73.56, "PBEsol": 73.43}, "shifts": [{"from": "free AlHMe2's Al bonded to H and 2 C", "eV": {"r²SCAN": -3.46, "RPBE": -3.57, "PBEsol": -3.44}, "initial-state_part_in_r²SCAN_eV": -0.84, "final-state_part_in_r²SCAN_eV": -2.62}], "in_r²SCAN": {"bader_charge_without_and_with_the_hole_e": [2.29, 2.31], "species'_gain_of_bader_electrons_with_the_hole": 0.51, "correction_for_the_hole's_images_already_included_eV": -0.03}}, {"line": "C 1s", "atom": "C2", "which_is": "C in AlHMe2, bonded to 3 H and Al", "atoms_like_it_with_itself": 2, "bond_lengths_ang": {"H": [1.09, 1.1, 1.1], "Al": [1.98]}, "height_over_the_clean_face's_outermost_heavy_atom_ang": 2.7, "doubt": "With a hole in every cell the work function is under 2 eV, so the species probably draws too many electrons. In one such test, putting the holes twice as far apart cut those by 30%, and the line by 0.11 eV.", "binding_energy_eV": {"r²SCAN": 284.66, "RPBE": 284.58, "PBEsol": 284.56}, "shifts": [{"from": "free AlHMe2's C bonded to 3 H and Al", "eV": {"r²SCAN": -2.29, "RPBE": -2.44, "PBEsol": -2.29}, "initial-state_part_in_r²SCAN_eV": -0.18, "final-state_part_in_r²SCAN_eV": -2.11}], "in_r²SCAN": {"bader_charge_without_and_with_the_hole_e": [-0.66, -1.4], "species'_gain_of_bader_electrons_with_the_hole": 0.41, "correction_for_the_hole's_images_already_included_eV": -0.05}}, {"line": "N 1s", "atom": "N3", "which_is": "surface N bonded to 5 Ti, and to Al of the species", "atoms_like_it_with_itself": 1, "bond_lengths_ang": {"Ti": [2.16, 2.19, 2.19, 2.19, 2.22], "species Al": [1.92]}, "height_over_the_clean_face's_outermost_heavy_atom_ang": 0.0, "binding_energy_eV": {"r²SCAN": 397.18, "RPBE": 397.16, "PBEsol": 397.36}, "shifts": [{"from": "the substrate's own line", "eV": {"r²SCAN": -0.04, "RPBE": -0.06, "PBEsol": -0.08}, "initial-state_part_in_r²SCAN_eV": -0.17, "final-state_part_in_r²SCAN_eV": 0.13}], "in_r²SCAN": {"bader_charge_without_and_with_the_hole_e": [-2.0, -1.62], "correction_for_the_hole's_images_already_included_eV": 0.0}}, {"line": "Ti 2p3/2", "atom": "Ti4", "which_is": "surface Ti bonded to H and 5 N", "atoms_like_it_with_itself": 1, "bond_lengths_ang": {"H": [1.95], "N": [2.05, 2.07, 2.13, 2.14, 2.22]}, "height_over_the_clean_face's_outermost_heavy_atom_ang": -0.1, "binding_energy_eV": {"r²SCAN": 454.74, "RPBE": 454.74, "PBEsol": 454.73}, "shifts": [{"from": "the substrate's own line", "eV": {"r²SCAN": 0.01, "RPBE": -0.01, "PBEsol": -0.03}, "initial-state_part_in_r²SCAN_eV": 0.04, "final-state_part_in_r²SCAN_eV": -0.03}], "in_r²SCAN": {"bader_charge_without_and_with_the_hole_e": [1.8, 1.43], "correction_for_the_hole's_images_already_included_eV": 0.0}}], "agreement_of_the_functionals": {"shifts_whose_sign_they_agree_on": 2, "shifts_whose_sign_they_disagree_on": 0, "other_shifts_within_0.1_eV_of_zero_in_one_or_more": 2, "their_mean_span": "0.09 eV, or 6% of the shifts' mean size"}, "clean_face's_top_atoms'_binding_energies_in_r²SCAN_eV": ["N bonded to 5 Ti, 0.0 Å deep: 396.83", "Ti bonded to 5 N, 0.2 Å deep: 454.80", "N bonded to 6 Ti, 2.2 Å deep: 397.44", "Ti bonded to 6 N, 2.2 Å deep: 454.55"], "structure": {"about": "In Å, with z along the outward normal. The atoms with lines are numbered, and the rest of the species and the slab's nearest atoms follow.", "cell_ang": [[10.77, 0.0, 0.0], [0.0, 10.77, 0.0], [0.0, 0.0, 21.0]], "atoms": ["Al1 0.00 0.00 0.00", "C2 -0.26 -1.80 0.80", "N3 -0.34 -0.07 -1.88", "Ti4 1.83 0.36 -2.03", "H 1.64 0.33 -0.09", "H 0.12 -2.69 0.28", "H -1.30 -2.01 1.04", "H 0.30 -1.79 1.75", "C -0.93 1.56 0.80", "H -1.98 1.34 1.03", "H -0.43 1.77 1.75", "H -0.93 2.53 0.29", "N 3.83 0.77 -1.95", "N 1.74 0.35 -4.10", "N 2.16 -1.74 -1.97", "N 1.33 2.44 -1.97", "Ti -0.32 -0.06 -4.04", "Ti 0.08 -2.21 -2.06", "Ti -0.76 2.07 -2.06", "Ti -2.48 -0.49 -2.10", "N -1.17 4.08 -1.94", "N 0.50 -4.22 -1.94", "Ti 3.79 0.76 -4.10", "Ti 2.14 -1.71 -4.09", "Ti 1.32 2.40 -4.09", "Ti 4.24 -1.32 -2.10", "Ti 3.40 2.85 -2.10", "N -2.83 1.59 -1.96", "N -2.01 -2.56 -1.96", "N -2.40 -0.48 -4.09", "N 0.08 -2.14 -4.08", "N -0.74 2.00 -4.08", "Ti -3.25 3.66 -2.10", "Ti -1.59 -4.64 -2.10", "N 4.22 -1.31 -4.09", "N 3.39 2.83 -4.09"]}, "run_times": ["the ground state of a slab in VASP, in PBEsol and then RPBE and then r²SCAN (114 atoms): 3,116 s on 16 vCPUs (AMD EPYC).", "a core hole of a slab in VASP, in PBEsol and then RPBE and then r²SCAN, 4 runs (114 atoms): 2,252 to 4,401 s each on 16 vCPUs (AMD EPYC)."]}